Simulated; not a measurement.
{"title": "On MgCl₂(10-14), one Mg atom takes 2 py", "sort": "ligand addition", "process": "A model of a step in thermal atomic layer etching. Materials and reagents are varied systematically, so this pair needn't be a known or workable etch.", "surface": "MgCl₂(10-14). The reacting atom is one of the top Mg atoms, chosen for its low coordination. It starts with 5 Cl as neighbours, of which no Cl is terminal.", "notation": "Each energy is that of its equation's right side less the left, so it's negative where energy is released. What isn't in square brackets is a gas. py is pyridine.", "series": [{"series": "On chlorides, heavier halides and chlorinated surfaces, a metal atom takes 2 py", "what_changes": "the surface", "here": "MgCl₂(10-14)"}, {"series": "On the (10-14) face of a dichloride of the CdCl₂ type, a metal atom takes 2 py", "what_changes": "the compound", "here": "MgCl₂"}, {"series": "On MgCl₂(10-14), one Mg atom takes 2 of a neutral base", "what_changes": "the ligand", "here": "py"}, {"series": "On MgCl₂(10-14), one Mg atom takes one py after another", "what_changes": "their number", "here": 2}], "method": {"slab": "The slab was cut from the crystal, at r²SCAN+rVV10's lattice, as a stoichiometric and nonpolar one whose ending the learned potential PET-MAD chose. Both its sides were relaxed in r²SCAN+rVV10 before its lowest atoms were held. For this record DFT relaxed all but the 18 held atoms of the slab's 72 (Mg₂₄Cl₄₈), in a periodic cell of 13.03 by 13.03 Å at 113° (1.56 nm²) that is 27.5 Å high.", "dft": "Plane-wave PAW DFT in our DFT code, with a cutoff of 570 eV (around which the plane waves fade out), the Γ point alone, Gaussian smearing of 0.02 eV and a dipole correction. Each gas is one molecule in a box, at the same cutoff. Structures were converged on r²SCAN+rVV10's own forces, to 0.03 eV/Å unless a doubt says otherwise, by our optimiser, in which a learned potential only chooses the next point. Each energy is then a single point with a search for lower electronic states, magnetic ones included. The values in HSE06-D3(BJ), rev-vdW-DF2, RPBE and ωB97M-V are such single points on r²SCAN+rVV10's structures, and not those methods' own minima or saddles. RPBE has no dispersion term, so can put a state that dispersion binds, as it does a large adsorbed molecule, far too high.", "search": "Each changed surface was searched with the potential PET-MAD-S 1.6, learned from r²SCAN without spin, with D3(BJ) added, in 144 to 480 relaxations from random starts, short hot dynamics, ligands placed anew and hops of anions. Only forms in which every ligand is whole and bonded to the reacting atom, and no other metal atom has moved by over 1.6 Å, were counted. Those counts include a deeper search, from new starts and with more moves of anions, for the surface with 2 py on its Mg atom and the surface without its Mg atom and 2 Cl. The vacancy was also searched without the limit on moves, which gained 0.1 eV at most. More starts were then made from these states' forms and their relatives' (with other ligands, or more or fewer, on this slab or a like one), and most were first relaxed and ranked with a second learned potential. Such a start led DFT to the given form of [the surface with 2 py on its Mg atom]. This record's counts and times leave out that ranking, and the starts that weren't kept. Molecules' shapes and spins were searched with the learned potential OrbMol-v2. DFT relaxed the lowest one or few of each, and its own lowest is given. A lower form may exist.", "crystal": "The bulk crystal is MgCl₂ in the space group R-3m, relaxed in r²SCAN+rVV10, with a 7×7×7 mesh of k-points."}, "known_errors": ["This sort of step hasn't been checked against measurements on surfaces.", "A search with twice the effort and another seed led DFT to a form of one of the changed surfaces over 0.1 eV lower in 11 of 46 repeated cases (by up to 1.33 eV). Those repeats were made without any deeper search. On halides, slabs with 1.5 to 2.1 times the atoms changed 12 cases' energies by 0.076 eV on average (2.1% of their mean size), and by at most 0.22. VASP, on the same structures and where it found the same total moments, changed 26 cases' energies by 0.035 eV on average (1.3% of their mean size), and by at most 0.18. A finer k-mesh changed 24 cases' energies by 0.007 eV on average (0.2% of their mean size), and by at most 0.08.", "With two or more ligands on the atom, one search alone can miss a far lower form. ", "Molecules and crystals passed our check of the changes between like cases, against measured or tabulated enthalpies, which include the vibrations that these energies lack. r²SCAN+rVV10's mean errors, with their shares of the enthalpies' mean size, were 0.17 eV (5%) for 19 sublimations of halides, 0.10 eV (9%) for 13 gaseous dimers and adducts, 0.31 eV (33%) for 9 gas reactions that each exchange two to four F for Cl (half of it from InF₃ alone) and 0.33 eV (35%) for 4 reactions that form gaseous acetylacetonates. In the first two groups its values mostly lie above the enthalpies. On r²SCAN+rVV10's structures the four shares were 4, 8, 50 and 52% in HSE06-D3(BJ); 11, 10, 39 and 46% in rev-vdW-DF2; 43, 42, 41 and 53% in RPBE; 4, 5, 35 and 24% in ωB97M-V.", "Energies are electronic ones, extrapolated to no smearing, with no zero-point, thermal or entropy terms and no spin–orbit coupling. They hold for this slab and coverage, and the slab's size wasn't varied for this case.", "These are differences between minima. No barrier was calculated, nor any decomposition of the ligands, and each gas is the one written molecule, though some would condense or form larger ones."], "values": [{"quantity": "energy to take up the last ligand", "definition": "[the surface with 1 py on its Mg atom] + pyridine → [the surface with 2 py on its Mg atom]", "eV": {"r²SCAN+rVV10": -0.36, "HSE06-D3(BJ)": -0.4, "rev-vdW-DF2": -0.29, "ωB97M-V": -0.43}}, {"quantity": "energy for the atom to leave with its ligands", "definition": "[the surface with 2 py on its Mg atom] → [the surface without its Mg atom and 2 Cl] + MgCl₂(py)₂", "eV": {"r²SCAN+rVV10": 2.28, "HSE06-D3(BJ)": 2.45, "rev-vdW-DF2": 2.01, "RPBE": 0.04, "ωB97M-V": 2.43}, "agreement": "The 4 methods with dispersion agree on the sign, and span 0.44 eV, or 19% of r²SCAN+rVV10's value. RPBE, without dispersion, has the same sign as r²SCAN+rVV10."}, {"quantity": "energy for the atom to leave as its plain halide", "definition": "[the starting surface] → [the surface without its Mg atom and 2 Cl] + MgCl₂", "eV": {"r²SCAN+rVV10": 3.39, "HSE06-D3(BJ)": 3.48, "rev-vdW-DF2": 3.07, "RPBE": 1.98, "ωB97M-V": 3.39}, "agreement": "The 4 methods with dispersion agree on the sign, and span 0.41 eV, or 12% of r²SCAN+rVV10's value. RPBE, without dispersion, has the same sign as r²SCAN+rVV10."}, {"quantity": "energy of the whole removal from this site", "definition": "[the starting surface] + 2 pyridine → [the surface without its Mg atom and 2 Cl] + MgCl₂(py)₂", "eV": {"r²SCAN+rVV10": 0.65, "HSE06-D3(BJ)": 0.77, "rev-vdW-DF2": 0.55, "RPBE": 0.05, "ωB97M-V": 0.71}, "agreement": "The 4 methods with dispersion agree on the sign, and span 0.22 eV, or 34% of r²SCAN+rVV10's value. RPBE, without dispersion, has the same sign as r²SCAN+rVV10."}, {"quantity": "energy of the whole removal from the bulk crystal", "definition": "[one Mg atom's share of the bulk crystal] + 2 pyridine → MgCl₂(py)₂", "eV": {"r²SCAN+rVV10": -0.03, "HSE06-D3(BJ)": 0.08, "rev-vdW-DF2": -0.1, "RPBE": -0.41, "ωB97M-V": 0.02}, "agreement": "The 4 methods with dispersion disagree on the sign, and span 0.18 eV."}], "notes": ["In the search for the surface with 2 py on its Mg atom, the learned potential met a form 0.81 eV below the given one, in which a ligand was no longer bonded to the reacting atom, and which DFT didn't calculate. That form was passed over, so the state may be metastable.", "With 2 py, 1 of the surface's own Cl has gone to a new site, and that state's energy includes this, on which the methods can differ much."], "states": {"about": "All of these are r²SCAN+rVV10's, unless a key names another method. An atom's number is its place in the cell, and a bonded neighbour is any atom within about 1.3 times the sum of the covalent radii. A slab's gap and edges are those of the whole thin slab at its k-points, surface states and underside included, so they aren't the material's own. Where a molecule has no bound empty level, its LUMO is a state of its box. The dipole is the whole cell's, and is positive where its positive end is on top. Numbers differ from state to state. Positions are those of the reacting atom, its ligands and their bonded neighbours, or of the atoms around a vacancy, with the vacuum along +z.", "each": [{"state": "the starting surface", "formula": "Mg₂₄Cl₄₈", "bonded_neighbours_Å": {"Mg24": "Cl66 2.39, Cl61 2.39, Cl48 2.44, Cl58 2.56, Cl59 2.56"}, "bonds_that_tie_it_to_the_surface_Å": {"Mg24": [2.39, 2.39, 2.44, 2.56, 2.56]}, "bader_charges_e": {"Mg24": 1.74}, "gap_eV": {"r²SCAN+rVV10": 6.11, "HSE06-D3(BJ)": 6.69}, "band_edges_from_the_vacuum_eV": {"r²SCAN+rVV10": {"highest_filled": -7.84, "lowest_empty": -1.73}, "HSE06-D3(BJ)": {"highest_filled": -8.43, "lowest_empty": -1.74}}, "dipole_e_Å": 0.01, "positions_Å": "Mg24 9.83 1.74 13.87; Cl48 9.98 1.96 11.45; Cl58 9.31 4.24 13.98; Cl59 12.34 2.24 13.98; Cl61 10.53 -0.49 14.39; Cl66 7.51 1.51 14.39"}, {"state": "the surface with 1 py on its Mg atom", "formula": "Mg₂₄C₅H₅NCl₄₈", "other_starts_relaxed_by_dft_lie_higher_by_eV": [0.16], "bonded_neighbours_Å": {"Mg24": "N73 2.16, Cl61 2.44, Cl66 2.44, Cl48 2.57, Cl59 2.61, Cl58 2.61"}, "bonds_that_tie_it_to_the_surface_Å": {"Mg24": [2.44, 2.44, 2.57, 2.61, 2.61]}, "ligands'_bonds_to_metal_atoms_Å": ["py: N73–Mg24 2.16"], "rise_from_its_starting_place_Å": 0.33, "bader_charges_e": {"Mg24": 1.74, "N73": -1.39, "sum over the ligands": 0.02}, "gap_eV": {"r²SCAN+rVV10": 4.68, "HSE06-D3(BJ)": 5.64}, "dipole_e_Å": 0.89}, {"state": "the surface with 2 py on its Mg atom", "formula": "Mg₂₄C₁₀H₁₀N₂Cl₄₈", "other_starts_relaxed_by_dft_lie_higher_by_eV": [0.11, 0.18, 0.36, 0.36], "bonded_neighbours_Å": {"Mg24": "N84 2.13, N73 2.19, Cl66 2.47, Cl58 2.52, Cl59 2.58, Cl48 2.76"}, "bonds_that_tie_it_to_the_surface_Å": {"Mg24": [2.47, 2.52, 2.58, 2.76]}, "ligands'_bonds_to_metal_atoms_Å": ["py: N73–Mg24 2.19", "py: N84–Mg24 2.13"], "rise_from_its_starting_place_Å": 0.77, "bader_charges_e": {"Mg24": 1.74, "N73": -1.39, "N84": -1.4, "sum over the ligands": 0.01}, "gap_eV": {"r²SCAN+rVV10": 3.78, "HSE06-D3(BJ)": 4.77}, "band_edges_from_the_vacuum_eV": {"r²SCAN+rVV10": {"highest_filled": -6.02, "lowest_empty": -2.24}, "HSE06-D3(BJ)": {"highest_filled": -6.63, "lowest_empty": -1.86}}, "dipole_e_Å": 0.64, "positions_Å": "Mg24 9.93 2.34 14.64; Cl48 9.96 2.02 11.90; Cl58 9.23 4.66 13.96; Cl59 12.45 2.35 14.12; Cl66 7.50 1.94 14.86; N73 10.28 3.20 16.61; C74 11.47 3.12 17.22; C75 11.75 3.77 18.41; C76 10.77 4.55 19.00; C77 9.52 4.62 18.39; C78 9.32 3.94 17.21; H79 12.22 2.50 16.75; H80 12.73 3.67 18.85; H81 10.96 5.08 19.93; H82 8.72 5.21 18.81; H83 8.36 3.97 16.70; N84 10.12 0.30 15.25; C85 9.85 -0.01 16.52; C86 10.01 -1.28 17.03; C87 10.45 -2.29 16.19; C88 10.71 -1.98 14.86; C89 10.52 -0.68 14.43; H90 9.52 0.81 17.15; H91 9.80 -1.47 18.08; H92 10.61 -3.30 16.56; H93 11.05 -2.73 14.17; H94 10.68 -0.41 13.39"}, {"state": "pyridine", "formula": "C₅H₅N", "bader_charges_e": {"N1": -1.24}}, {"state": "the surface without its Mg atom and 2 Cl", "formula": "Mg₂₃Cl₄₆", "bonded_neighbours_Å": {"Cl46": "Mg20 2.39, Mg17 2.39", "Cl63": "Mg23 2.30, Mg17 2.50", "Cl57": "Mg15 2.29, Mg20 2.50", "Mg17": "Cl46 2.39, Cl63 2.50, Cl49 2.51, Cl56 2.58, Cl44 2.59, Cl32 2.61", "Mg23": "Cl63 2.30, Cl62 2.34, Cl56 2.39, Cl54 2.40", "Mg15": "Cl57 2.29, Cl59 2.34, Cl47 2.39, Cl58 2.40", "Cl56": "Mg23 2.39, Mg14 2.50, Mg17 2.58", "Mg14": "Cl44 2.46, Cl31 2.47, Cl40 2.47, Cl56 2.50, Cl41 2.53, Cl54 2.54"}, "gap_eV": {"r²SCAN+rVV10": 5.61, "HSE06-D3(BJ)": 6.21}, "dipole_e_Å": 0.23, "positions_Å": "Mg14 6.40 6.47 11.41; Mg15 13.34 -0.01 13.90; Mg17 9.42 4.27 11.63; Mg23 6.79 4.21 13.86; Cl46 9.98 1.95 11.47; Cl56 6.86 4.01 11.48; Cl57 12.39 2.07 14.11; Cl63 9.07 4.16 14.10"}, {"state": "MgCl₂(py)₂", "formula": "MgC₁₀H₁₀N₂Cl₂", "bonded_neighbours_Å": {"Mg1": "N15 2.14, N4 2.14, Cl3 2.27, Cl2 2.27"}, "bader_charges_e": {"Mg1": 1.72, "Cl2": -0.87, "Cl3": -0.87, "N4": -1.39, "N15": -1.39}, "homo_lumo_gap_eV": {"r²SCAN+rVV10": 3.71, "HSE06-D3(BJ)": 4.72}, "positions_Å": "Mg1 7.59 11.34 9.41; Cl2 6.26 11.36 7.57; Cl3 7.41 11.46 11.67; N4 8.77 9.57 9.12; C5 8.85 9.00 7.92; C6 9.63 7.88 7.68; C7 10.36 7.34 8.73; C8 10.27 7.93 9.98; C9 9.46 9.04 10.14; H10 8.25 9.46 7.14; H11 9.67 7.45 6.69; H12 10.98 6.46 8.58; H13 10.81 7.53 10.83; H14 9.34 9.54 11.10; N15 9.03 12.86 8.97; C16 9.81 13.36 9.94; C17 10.79 14.32 9.68; C18 10.96 14.77 8.38; C19 10.15 14.26 7.38; C20 9.20 13.30 7.71; H21 9.62 12.99 10.93; H22 11.39 14.70 10.50; H23 11.71 15.52 8.16; H24 10.24 14.59 6.36; H25 8.52 12.88 6.98"}, {"state": "MgCl₂", "formula": "MgCl₂", "bonded_neighbours_Å": {"Mg1": "Cl3 2.17, Cl2 2.17"}, "bader_charges_e": {"Mg1": 1.7, "Cl3": -0.85}}]}, "run_times": ["r²SCAN+rVV10 relaxation in our DFT code, with the learned potential PET-MAD choosing the steps, 10 runs (69 to 94 atoms): 32 to 188 s each on 16 vCPUs (AMD EPYC, AMD EPYC 9755, Intel Xeon).", "r²SCAN+rVV10 single point in our DFT code, with a search for lower electronic states, 10 runs (69 to 94 atoms): 41 to 372 s each on 16 vCPUs (AMD EPYC, AMD EPYC 9755, Intel Xeon).", "search for low forms with the learned potential PET-MAD and D3(BJ), 7 runs (69 to 94 atoms): 631 to 1,984 s each on 16 vCPUs (AMD EPYC, Intel Xeon).", "search for low forms with the learned potential PET-MAD and D3(BJ) (72 atoms): 711 s on 32 vCPUs (AMD EPYC).", "rev-vdW-DF2 single point in our DFT code, with a search for lower electronic states, 5 runs (69 to 94 atoms): 30 to 98 s each on 16 vCPUs (AMD EPYC, AMD EPYC 9755).", "RPBE single point in our DFT code, with a search for lower electronic states, 5 runs (69 to 94 atoms): 20 to 65 s each on 16 vCPUs (AMD EPYC, AMD EPYC 9755, Intel Xeon).", "HSE06-D3(BJ) single point in our DFT code, with a search for lower electronic states, 3 runs (69 to 72 atoms): 12 to 16 s each on one H200.", "ωB97M-V single point in our DFT code, with a search for lower electronic states, 3 runs (69 to 72 atoms): 26 to 29 s each on one H200.", "HSE06-D3(BJ) single point in our DFT code, with a search for lower electronic states (83 atoms): 233 s on 16 vCPUs (AMD EPYC).", "ωB97M-V single point in our DFT code, with a search for lower electronic states (83 atoms): 1,093 s on 16 vCPUs (Intel Xeon).", "HSE06-D3(BJ) single point in our DFT code, with a search for lower electronic states (94 atoms): 15 s on one H100.", "ωB97M-V single point in our DFT code, with a search for lower electronic states (94 atoms): 37 s on one H100.", "search for a molecule's low forms with the learned potential OrbMol-v2, 3 runs (3 to 25 atoms): 8 to 124 s each on 8 vCPUs (AMD EPYC, Intel Xeon).", "r²SCAN+rVV10 relaxation of a molecule in our DFT code, with the learned potential OrbMol-v2 choosing the steps, 3 runs (3 to 25 atoms): 14 to 208 s each on 16 vCPUs (AMD EPYC, Intel Xeon).", "r²SCAN+rVV10 single point of a molecule in our DFT code, with a search for lower electronic states, 2 runs (3 to 11 atoms): 36 to 74 s each on 8 vCPUs (AMD EPYC).", "rev-vdW-DF2 single point of a molecule in our DFT code, with a search for lower electronic states, 2 runs (3 to 11 atoms): 24 to 30 s each on 8 vCPUs (AMD EPYC).", "RPBE single point of a molecule in our DFT code, with a search for lower electronic states, 2 runs (3 to 11 atoms): 12 to 16 s each on 8 vCPUs (AMD EPYC).", "HSE06-D3(BJ) single point of a molecule in our DFT code, with a search for lower electronic states, 2 runs (3 to 11 atoms): 25 to 37 s each on 8 vCPUs (AMD EPYC).", "ωB97M-V single point of a molecule in our DFT code, with a search for lower electronic states, 2 runs (3 to 11 atoms): 52 to 92 s each on 8 vCPUs (AMD EPYC).", "r²SCAN+rVV10 single point of a molecule in our DFT code, with a search for lower electronic states (25 atoms): 98 s on 16 vCPUs (AMD EPYC).", "rev-vdW-DF2 single point of a molecule in our DFT code, with a search for lower electronic states (25 atoms): 40 s on 16 vCPUs (AMD EPYC).", "RPBE single point of a molecule in our DFT code, with a search for lower electronic states (25 atoms): 20 s on 16 vCPUs (AMD EPYC).", "HSE06-D3(BJ) single point of a molecule in our DFT code, with a search for lower electronic states (25 atoms): 89 s on 16 vCPUs (Intel Xeon).", "ωB97M-V single point of a molecule in our DFT code, with a search for lower electronic states (25 atoms): 226 s on 16 vCPUs (Intel Xeon).", "r²SCAN+rVV10 single point of the bulk crystal in our DFT code, with a search for lower electronic states (3 atoms): 4 s on 16 vCPUs (AMD EPYC).", "rev-vdW-DF2 single point of the bulk crystal in our DFT code, with a search for lower electronic states (3 atoms): 4 s on 16 vCPUs (AMD EPYC).", "RPBE single point of the bulk crystal in our DFT code, with a search for lower electronic states (3 atoms): 4 s on 16 vCPUs (AMD EPYC).", "HSE06-D3(BJ) single point of the bulk crystal in our DFT code, with a search for lower electronic states (3 atoms): 69 s on 16 vCPUs (AMD EPYC).", "ωB97M-V single point of the bulk crystal in our DFT code, with a search for lower electronic states (3 atoms): 16 s on one H200."]}